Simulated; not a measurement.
{"material": "amorphous SiO₂/largely crystalline HfO₂ with an oxide layer of 75% Mg and 25% Ga", "family": "dipole layers between amorphous silica and largely crystalline hafnia", "design": {"dopant": "Ga", "codopant": "Mg", "share": 75}, "added_cations_1e14_per_cm2": {"Ga": 1.81, "Mg": 5.44}, "method": "Learned potentials made this structure. NEP89 quenched the two films, and PET-MAD relaxed them, and then, with every mass set to 25 u, melted the middle of the stack at 5000 K, held it at 3200 K for 4.5 ps, cooled it to 1400 K in 9 ps and then to 100 K, and relaxed it. r²SCAN at 500 eV (PAW, Γ point, dipole correction) then relaxed it for up to 12 steps, towards 0.12 eV/Å. Atoms tagged 0 stayed where the potentials put them, and those tagged 2 moved as one body. The undoped stacks' and crystalline oxides' values were calculated beforehand in the DFT code, with the same PAW files. A threshold shift is the vacuum step of a blank, which is the same stack with a layer of HfO₂, less this stack's.", "check_against_measurements": "This method missed its check: for six elements, differences between mean shifts were 0.32 V off, where 0.25 was allowed and predicting no change gives 0.44. That supports a large change's direction, and not its size. The other quantities are unchecked. No measured shift was compared for Ga.", "limits": "There is no silicon channel, gate metal or fixed charge, and the layer was put at the interface by hand. The potentials have no explicit long-range electrostatics. PET-MAD's energies favour large dipoles more than r²SCAN's do, so it probably exaggerates differences between layers. The slab's free faces can set its gap. The melt's height is fixed by an assumed volume for each oxide, which the added thickness mostly repeats.", "note": "This is one small glass. Its step scatters from glass to glass by 0.6 to 1.2 V, depending on the layer, so only the mean of many is a prediction. A state's shares are as the DFT code divides it among the atoms, and another division would give other shares.", "zero_of_the_shifts": "The blank only adds HfO₂ to HfO₂, which should shift nothing, yet its vacuum step lies 0.26 ± 0.05 V from that of the stack with no layer, for an unknown cause. So the zero of these shifts is unsure by about that much, and those from the blank were mostly more negative than the measured ones. This layer's mean shift is negative from the blank and positive from the stack with no layer, so the calculation doesn't show which way it moves a threshold.", "threshold_shift_of_all_cells_V": {"mean": -0.257, "standard_error": 0.077, "cells": 128, "mean_from_the_stack_with_no_layer": 0.007}, "r2SCAN": {"vacuum_step_hafnia_less_silica_eV": -0.914, "slab_gap_eV": 4.121, "highest_filled_state_shares": {"O": 0.95, "Si": 0.0, "Hf": 0.05, "Mg": 0.0, "Ga": 0.0}, "lowest_empty_state_shares": {"O": 0.48, "Si": 0.02, "Hf": 0.44, "Mg": 0.05, "Ga": 0.01}, "threshold_shift_V": -1.085, "largest_force_left_eV_per_angstrom": 0.106, "dopants": {"Ga": {"effective_coordination_number": 4.41, "oxygen_bond_angstrom": 1.882, "share_of_its_oxygens_on_Si": 0.11, "share_of_its_oxygens_on_Hf": 1.0}, "Mg": {"effective_coordination_number": 4.19, "oxygen_bond_angstrom": 1.996, "share_of_its_oxygens_on_Si": 0.33, "share_of_its_oxygens_on_Hf": 0.72}}, "Si_O_Si_bridges": 44, "oxygens_on_one_Si": 8, "O_O_bonds": 0}, "HSE06_on_that_structure": {"vacuum_step_hafnia_less_silica_eV": -1.013, "slab_gap_eV": 5.193}, "structure_from_the_learned_potentials": {"cell_angstrom": [10.5, 10.5, 28.0], "elements": "O O O O Si O O Si O O O Si O O Si O O Si O O O O O O O O O O Si O Si O Si O O Si O Si O O O O Si O Si O O Si O O Si Si Si O O Si O O O O O Si Si O Si Si O Si Si Si O O O O O O O O O O O Hf Hf O Hf Hf O O O O O O O O O O O O O Hf O Hf O Hf O O O Hf O O O O Hf O O O O O Hf O Hf O Hf Hf Hf Hf Hf Hf Hf Hf O O O Hf Hf O O Hf O O O Hf O Hf O O Mg Mg Mg O Mg O O O Mg Ga O Mg O O Ga", "tags": "10111101010011110011001101001001100010001001010101010111000000010100100111211111222121211122212122222212121112221111221211211111212212222222111211111111111111111", "positions_angstrom": [[0.875, 1.741, 9.97], [8.316, 8.392, 5.425], [2.932, 10.195, 15.86], [0.548, 9.977, 12.231], [0.541, 3.118, 10.731], [5.365, 4.214, 14.102], [6.318, 6.711, 5.246], [3.57, 3.638, 10.309], [1.421, 1.264, 5.5], [6.339, 0.935, 10.259], [6.534, 1.057, 5.925], [5.37, 5.598, 5.938], [4.094, 10.032, 10.192], [4.178, 4.881, 9.456], [9.122, 7.598, 10.692], [0.106, 2.883, 12.266], [9.181, 1.003, 5.566], [1.27, 0.757, 8.797], [8.352, 1.542, 12.112], [6.021, 2.182, 12.555], [0.269, 9.429, 5.701], [5.67, 9.144, 5.733], [8.666, 7.654, 12.241], [3.654, 7.46, 9.252], [2.613, 5.385, 7.541], [8.761, 7.26, 14.882], [7.86, 4.992, 8.102], [8.038, 2.604, 7.283], [5.672, 8.788, 12.875], [3.978, 0.631, 5.701], [2.709, 4.539, 6.157], [8.901, 6.171, 10.006], [3.853, 8.463, 10.538], [3.137, 3.019, 6.454], [5.168, 0.045, 7.998], [8.206, 8.943, 8.325], [1.356, 9.84, 9.572], [0.126, 0.5, 6.083], [1.202, 4.577, 5.564], [2.591, 0.856, 7.87], [1.956, 3.897, 10.421], [9.595, 8.329, 7.746], [6.825, 8.054, 6.007], [5.066, 8.055, 11.546], [2.78, 1.459, 6.369], [4.109, 2.184, 9.683], [8.992, 4.563, 5.762], [7.968, 6.902, 13.48], [10.44, 6.802, 5.772], [4.057, 3.738, 11.856], [10.389, 5.257, 6.245], [1.114, 9.128, 11.027], [3.793, 6.082, 8.381], [0.189, 7.856, 10.647], [9.736, 3.784, 9.966], [6.87, 1.016, 11.811], [3.939, 5.173, 5.269], [8.042, 10.459, 7.759], [7.034, 8.044, 7.636], [0.086, 0.824, 7.696], [4.993, 6.322, 7.338], [9.786, 8.22, 6.131], [7.77, 4.099, 6.752], [8.252, 8.763, 9.922], [9.235, 4.966, 8.972], [4.91, 0.733, 9.482], [6.305, 4.276, 6.094], [5.329, 0.082, 6.375], [4.797, 3.056, 13.11], [7.97, 1.132, 6.648], [10.423, 5.112, 7.88], [2.534, 8.436, 11.47], [1.892, 3.352, 18.991], [1.622, 0.304, 18.228], [5.687, 7.001, 22.7], [9.994, 6.98, 18.969], [7.022, 3.24, 18.119], [7.51, 5.281, 16.689], [6.486, 0.701, 15.603], [6.477, 7.583, 13.646], [8.45, 1.75, 20.938], [1.73, 8.746, 22.326], [4.316, 10.498, 21.227], [3.908, 2.018, 13.976], [9.564, 3.5, 21.227], [5.711, 1.719, 18.582], [5.728, 5.244, 20.744], [0.475, 3.277, 17.058], [9.298, 10.267, 14.703], [7.239, 6.866, 18.725], [8.129, 6.996, 22.752], [2.877, 10.497, 22.751], [3.201, 5.248, 20.939], [4.714, 5.071, 17.04], [0.436, 6.999, 22.698], [9.169, 1.516, 17.213], [5.687, 3.497, 22.702], [0.479, 8.746, 20.741], [2.878, 3.497, 22.754], [1.729, 5.247, 22.326], [8.129, 10.497, 22.75], [6.982, 8.746, 22.327], [2.579, 4.299, 15.468], [1.73, 1.745, 22.326], [2.177, 5.639, 17.66], [0.478, 5.248, 20.74], [9.79, 0.001, 19.177], [0.462, 8.925, 18.622], [4.749, 6.908, 19.118], [3.2, 1.749, 20.938], [8.452, 8.747, 20.937], [8.449, 5.248, 20.936], [8.59, 6.995, 17.203], [7.404, 8.617, 16.924], [8.55, 3.259, 14.959], [6.941, 0.151, 18.333], [8.128, 3.499, 22.754], [5.728, 1.739, 20.744], [3.19, 3.632, 17.453], [0.477, 1.738, 20.742], [8.908, 3.501, 16.86], [4.438, 0.014, 19.092], [6.98, 1.746, 22.328], [6.067, 8.698, 18.58], [1.482, 5.911, 15.753], [0.556, 4.962, 18.67], [0.338, 1.765, 18.577], [4.539, 0.632, 15.185], [4.315, 3.498, 21.23], [6.064, 5.145, 18.539], [2.878, 6.997, 22.752], [5.728, 8.745, 20.744], [2.232, 8.309, 18.083], [9.566, 10.498, 21.225], [6.98, 5.247, 22.328], [3.2, 8.747, 20.937], [0.437, 3.499, 22.696], [4.316, 6.999, 21.227], [5.688, 10.498, 22.7], [0.436, 10.498, 22.698], [4.722, 8.774, 17.186], [8.074, 10.489, 16.455], [9.961, 8.672, 16.867], [9.566, 6.998, 21.225], [7.951, 5.306, 13.281], [3.26, 6.891, 15.522], [4.247, 5.307, 15.139], [2.85, 8.599, 14.664], [9.906, 0.759, 12.944], [4.53, 9.394, 13.882], [3.661, 7.063, 17.524], [4.593, 3.546, 19.085], [9.606, 3.584, 19.111], [10.143, 5.582, 16.784], [7.093, 4.537, 14.859], [3.207, 9.898, 17.724], [4.298, 1.921, 16.995], [8.831, 3.445, 12.928], [6.617, 10.046, 12.482], [1.05, 7.662, 14.642], [10.067, 8.643, 14.927]]}, "structure_after_r2SCAN": {"cell_angstrom": [10.5, 10.5, 28.0], "elements": "O O O O Si O O Si O O O Si O O Si O O Si O O O O O O O O O O Si O Si O Si O O Si O Si O O O O Si O Si O O Si O O Si Si Si O O Si O O O O O Si Si O Si Si O Si Si Si O O O O O O O O O O O Hf Hf O Hf Hf O O O O O O O O O O O O O Hf O Hf O Hf O O O Hf O O O O Hf O O O O O Hf O Hf O Hf Hf Hf Hf Hf Hf Hf Hf O O O Hf Hf O O Hf O O O Hf O Hf O O Mg Mg Mg O Mg O O O Mg Ga O Mg O O Ga", "tags": "10111101010011110011001101001001100010001001010101010111000000010100100111211111222121211122212122222212121112221111221211211111212212222222111211111111111111111", "positions_angstrom": [[0.895, 1.782, 9.932], [8.316, 8.392, 5.425], [2.769, 10.036, 15.383], [0.759, 9.977, 12.304], [0.573, 3.136, 10.725], [5.37, 3.97, 13.997], [6.318, 6.711, 5.246], [3.6, 3.637, 10.254], [1.421, 1.264, 5.5], [6.334, 0.88, 10.159], [6.534, 1.057, 5.925], [5.37, 5.598, 5.938], [4.022, 10.073, 10.162], [4.201, 4.908, 9.445], [9.172, 7.629, 10.64], [0.117, 2.884, 12.242], [9.181, 1.003, 5.566], [1.27, 0.757, 8.797], [8.546, 1.295, 11.783], [6.382, 2.275, 12.351], [0.269, 9.429, 5.701], [5.67, 9.144, 5.733], [8.684, 7.652, 12.166], [3.568, 7.498, 9.147], [2.613, 5.385, 7.541], [8.673, 7.07, 14.637], [7.86, 4.992, 8.102], [8.038, 2.604, 7.283], [5.7, 8.691, 12.632], [3.978, 0.631, 5.701], [2.709, 4.539, 6.157], [8.942, 6.217, 9.944], [3.867, 8.477, 10.419], [3.137, 3.019, 6.454], [5.168, 0.045, 7.998], [8.206, 8.943, 8.325], [1.368, 9.858, 9.597], [0.126, 0.5, 6.083], [1.202, 4.577, 5.564], [2.591, 0.856, 7.87], [1.991, 3.918, 10.43], [9.595, 8.329, 7.746], [6.825, 8.054, 6.007], [5.192, 8.024, 11.226], [2.78, 1.459, 6.369], [4.11, 2.2, 9.593], [8.992, 4.563, 5.762], [7.898, 6.757, 13.243], [10.44, 6.802, 5.772], [4.193, 3.692, 11.747], [10.389, 5.257, 6.245], [1.194, 9.128, 11.047], [3.793, 6.082, 8.381], [0.235, 7.889, 10.662], [9.731, 3.811, 10.004], [7.007, 0.913, 11.645], [3.939, 5.173, 5.269], [8.042, 10.459, 7.759], [7.034, 8.044, 7.636], [0.086, 0.824, 7.696], [4.993, 6.322, 7.338], [9.786, 8.22, 6.131], [7.77, 4.099, 6.752], [8.29, 8.806, 9.916], [9.235, 4.966, 8.972], [4.882, 0.74, 9.447], [6.305, 4.276, 6.094], [5.329, 0.082, 6.375], [4.97, 2.876, 12.895], [7.97, 1.132, 6.648], [10.423, 5.112, 7.88], [2.612, 8.38, 11.452], [1.879, 3.246, 18.559], [1.591, 0.145, 17.806], [5.626, 6.864, 22.216], [9.958, 6.843, 18.526], [6.966, 3.067, 17.646], [7.476, 5.134, 16.354], [6.437, 0.557, 15.375], [6.416, 7.433, 13.387], [8.388, 1.613, 20.454], [1.668, 8.61, 21.842], [4.255, 10.361, 20.743], [4.098, 1.658, 13.469], [9.502, 3.363, 20.743], [5.65, 1.577, 18.094], [5.667, 5.107, 20.26], [0.54, 3.108, 16.588], [9.234, 10.148, 14.407], [7.165, 6.726, 18.338], [8.068, 6.859, 22.269], [2.816, 10.36, 22.267], [3.14, 5.111, 20.455], [4.638, 5.002, 16.566], [0.375, 6.862, 22.214], [9.184, 1.412, 16.798], [5.626, 3.36, 22.218], [0.418, 8.609, 20.258], [2.816, 3.36, 22.27], [1.668, 5.11, 21.842], [8.067, 10.36, 22.267], [6.92, 8.609, 21.844], [2.546, 4.178, 14.945], [1.669, 1.608, 21.843], [2.12, 5.51, 17.138], [0.417, 5.111, 20.256], [9.739, -0.143, 18.683], [0.442, 8.79, 18.173], [4.67, 6.807, 18.611], [3.139, 1.612, 20.454], [8.39, 8.61, 20.454], [8.388, 5.112, 20.452], [8.555, 6.849, 16.857], [7.376, 8.478, 16.568], [8.527, 3.11, 14.567], [6.911, 0.006, 18.012], [8.067, 3.362, 22.27], [5.666, 1.602, 20.261], [3.123, 3.511, 16.95], [0.416, 1.602, 20.258], [8.912, 3.373, 16.466], [4.375, -0.142, 18.61], [6.919, 1.609, 21.845], [5.985, 8.562, 18.128], [1.391, 5.742, 15.241], [0.562, 4.828, 18.215], [0.341, 1.624, 18.12], [4.502, 0.363, 14.877], [4.254, 3.362, 20.747], [5.993, 5.013, 18.064], [2.816, 6.86, 22.268], [5.667, 8.608, 20.26], [2.198, 8.148, 17.625], [9.505, 10.361, 20.741], [6.919, 5.11, 21.845], [3.139, 8.61, 20.453], [0.376, 3.362, 22.212], [4.254, 6.862, 20.744], [5.626, 10.362, 22.216], [0.375, 10.361, 22.214], [4.689, 8.718, 16.646], [8.06, 10.354, 16.181], [9.927, 8.517, 16.451], [9.505, 6.861, 20.741], [7.862, 5.189, 12.931], [3.13, 6.802, 14.99], [4.184, 5.254, 14.654], [2.64, 8.497, 14.052], [10.049, 0.8, 12.918], [4.484, 9.207, 13.553], [3.609, 6.945, 16.978], [4.541, 3.412, 18.589], [9.588, 3.462, 18.626], [10.084, 5.386, 16.361], [7.094, 4.4, 14.567], [3.135, 9.737, 17.246], [4.182, 1.766, 16.534], [8.672, 3.284, 12.547], [6.632, 9.998, 12.371], [0.88, 7.463, 14.135], [9.965, 8.497, 14.53]]}, "run_times": ["melt and quench of 2 cells with the learned potential PET-MAD, 64 runs (161 atoms): 2,047 to 5,762 s each on 4 vCPUs (AMD EPYC, Intel Xeon).", "r²SCAN relaxation, 128 runs (161 atoms): 95 to 1,109 s each on 16 vCPUs (AMD EPYC, Intel Xeon).", "HSE06 single point, 4 runs (161 atoms): 437 to 727 s each on 16 vCPUs (AMD EPYC, Intel Xeon)."]}